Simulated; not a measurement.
{"formula": "EuNpN3", "space_group": "Imma", "property": "magnetic ground state among collinear orders", "method": {"name": "r²SCAN", "program": "dft", "known_error": "On compounds of Ce, Yb and the actinides in our tests, it told rightly whether a magnet has a net moment or is an antiferromagnet in 29 of 41, and gave moments to 30 of 43 that have no magnetic order."}, "notes": ["The moments are spins alone, and a site's is that within a sphere whose radius is about 0.4 of its atom's shortest bond.", "A label such as N1 counts that element's sites, in the structure's order.", "The values with spin–orbit coupling rest on a further run, with no atom moved and the spins started along c. All the others leave it out. A small change in an actinide's spin doesn't show that the coupling matters little.", "The polarisation is averaged over about 0.1 eV.", "r²SCAN can make the volume of a compound of divalent Eu 5% too small. It also binds trivalent Eu too weakly, by about 0.6 eV for each Eu atom beyond its usual error, in our test against measurement.", "A partly filled 5f shell has several states in r²SCAN, and a calculation can end in one that is up to 0.1 eV per atom above the lowest, with another gap and another ranking of the magnetic orders. In our tests, r²SCAN's volumes for metals with moments on uranium, plutonium or americium ran from 6% too small to 15% too large.", "The moments on neptunium are the spins alone, without the orbital moment, which opposes the spin and is usually as large or larger. The real moments on neptunium, and their order, may be quite different, and in many such metals they vanish.", "r²SCAN can give a metal moments that are too large, or that the real one lacks, and can choose the wrong order."], "caution": "Some of these results are doubtful; see the notes after them.", "values": {"magnetic_order": "ferromagnetic", "kind_of_order_is_decided_in_this_method": true, "net_moment_μB_per_formula_unit": 7.06, "magnetisation_T": 1.15, "site_moments_μB": {"Eu": 6.31, "Np": 0.95, "N1": -0.23, "N2": -0.19}, "spin_polarisation_at_fermi_level_percent": 93, "with_spin_orbit": {"sizes_of_spin_moments_μB": {"Eu": 6.26, "Np": 0.94, "N": 0.16}, "net_spin_moment_μB_per_formula_unit": 7.15}, "without_it_on_the_same_k_points": {"sizes_of_spin_moments_μB": {"Eu": 6.31, "Np": 0.96, "N": 0.2}, "net_spin_moment_μB_per_formula_unit": 7.07}, "list_of_orders": [{"order": "parallel spins", "energy_meV_per_magnetic_atom": 0}, {"order": "spins opposed in 2/3 of the Np–Np pairs at 4.15 Å, all at 5.84 Å and all at 5.89 Å", "energy_meV_per_magnetic_atom": 8.2}, {"order": "spins opposed in 1/3 of the Np–Np pairs at 4.15 Å, all at 5.84 Å and none at 5.89 Å", "energy_meV_per_magnetic_atom": 9.1}, {"order": "spins opposed in all of the Np–Np pairs at 4.15 Å, none at 5.84 Å and none at 5.89 Å", "energy_meV_per_magnetic_atom": 11.5}]}, "structure": {"cell": {"a": 5.835, "b": 8.314, "c": 5.887}, "sites": [["Eu", "4e", 0, 0.25, 0.4861], ["Np", "4a", 0, 0, 0], ["N", "4e", 0, 0.25, 0.9011], ["N", "8g", 0.25, 0.0555, 0.25]], "relaxed_in": "r²SCAN", "starting_structure": "a calculated one, made by putting other elements into a structure from the Materials Project or the Crystallography Open Database and relaxing it with the learned potential PET-OMat"}, "ground_state": {"method": "r²SCAN", "program": "dft", "energy_above_hull_meV_per_atom": 67}, "notes_on_the_results": {"notes": ["By their coarse meshes of k-points, the list's energies can be several meV off.", "Its Eu has a moment of about 6 μB, which marks it as trivalent, or nearly so. The real trivalent ion has no moment in its ground state, since its orbital moment, which is left out here, cancels its spin. r²SCAN also puts its one empty majority-spin 4f level at or just above the Fermi level, which closes any real gap or makes it far too narrow.", "The pairs of Np spins that N bridges at over 140° are Np–N–Np at 4.15 Å (149 to 155°).", "This is the lowest state found from 11 collinear starts. The list's distances and energies, per Eu or Np atom, are from rougher runs with fewer k-points, on the structure relaxed from parallel spins. With the two compared states relaxed and with the full k-points, the best other state of short period (spins opposed in all of the pairs at 4.15 Å, none at 5.84 Å and none at 5.89 Å) lies 11.3 meV per Eu or Np atom higher. An order that turns over less often, as with two layers up and two down, or unevenly, as with one spin in four, lies closer to parallel spins, at +6.6 meV per Eu or Np atom with the full k-points, but isn't counted as the best other state. At least one more order whose period is longer than the shortest in its direction lies closer too, and isn't counted either. The list leaves out further states, from +12.7 up.", "It isn't a half-metal: the minority spin has a gap of 1.24 eV, but the Fermi level lies 0.29 eV below it. r²SCAN puts europium's filled 4f states too high, which often closes a gap, and then makes its magnetic order and spin polarisation unreliable. In that functional the crystal's electrons nearly fill whole bands, so the real one may well be a semiconductor. DFT can miss strong correlation in the 5f bands of neptunium, so the real states at the Fermi level may be quite different."]}}